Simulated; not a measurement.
{"formula": "In2TiO5", "space_group": "Pnma", "property": "surface energy and band edges", "of": {"face": "(1 0 0)", "termination": "O, with In at 0.32 Å, O at 0.95 Å, O at 1.59 Å and InTi at 1.94 Å beneath it as cut"}, "method": {"name": "r²SCAN on a slab, with HSE06 for the band edges that are marked so", "program": "dft", "known_error": "In our tests on ten faces, ionisation energies were on average 0.4 eV off in HSE06 and 0.8 in r²SCAN, and up to 1.1 and 1.7 too low (MgO), and seven faces' affinities 0.3 and 0.4 eV off on average, and up to 0.9 and 1.2; the surface energy is untested."}, "notes": ["The band edges are the crystal's own, and leave out the face's states in the gap.", "The cut isn't flat, but goes round some atoms.", "The cut breaks 7.6 Ti–O (2.03 to 2.05 Å) and 3.8 In–O (2.12 Å) bonds per nm², for the two new faces together.", "The slab is bare and stoichiometric. A learned potential (PET-OMat) chose its cut and starting positions, from which r²SCAN relaxed it, with its middle held. A reconstruction may have been missed.", "The remaining notes are on the crystal's structure and ground state.", "The gap in r²SCAN is typically 20 to 30% too narrow, by our tests."], "caution": "Some of these results are doubtful; see the notes after them.", "structure": {"cell": {"a": 7.278, "b": 3.5, "c": 14.955}, "sites": [["In", "4c", 0.1, 0.25, 0.0835], ["In", "4c", 0.1725, 0.25, 0.7395], ["Ti", "4c", 0.1088, 0.25, 0.4221], ["O", "4c", 0.241, 0.25, 0.3195], ["O", "4c", 0.3464, 0.25, 0.4957], ["O", "4c", 0.3714, 0.25, 0.1487], ["O", "4c", 0.4265, 0.25, 0.9545], ["O", "4c", 0.4391, 0.25, 0.6756]], "relaxed_in": "r²SCAN", "starting_structure": "a calculated one from the Materials Project", "slab": {"atoms": 96, "thickness_A": 21.8, "surface_cell": {"a": 3.5, "b": 14.95, "gamma": 90.0}}}, "values": {"surface_energy_J_per_m2": 1.11, "ionisation_energy_eV": 7.28, "electron_affinity_eV": 4.53, "ionisation_energy_hse06_eV": 7.99, "electron_affinity_hse06_eV": 4.29, "gap_at_face_eV": 1.96, "filled_surface_states_above_valence_top_eV": 0.78, "tensile_surface_stress_averaged_over_directions_N_per_m": 1.4, "outer_atoms_move_out_from_slab_middle_A": {"O": -0.01}}, "ground_state": {"method": "r²SCAN", "program": "dft", "energy_above_hull_meV_per_atom": 0, "magnetic_order": "none"}, "notes_on_the_results": {"notes": ["The surface energy isn't converged with thickness: a thinner slab gives 1.01 J/m².", "The surface stress isn't converged with thickness: a thinner slab gives 0.7 N/m."]}, "run_times": {"this_property": ["The learned potential PET-OMat, first guess at the structure, which DFT may not use (32 atoms): 8 s on 4 vCPUs (Intel Xeon).", "The learned potential PET-OMat, screening and relaxations of candidate slabs, 4 runs: from 94 s (at most 128 atoms, 1 face) to 14 min (at most 128 atoms, 13 faces) on 16 vCPUs (AMD EPYC), summing to 24 min.", "r²SCAN relaxation in a fixed cell, 6 runs (cell with vacuum): from 42 s (32 atoms, 15 k-points, 5 steps) to 16 min (96 atoms, 10 k-points, 8 steps) on 16 vCPUs (AMD EPYC), summing to 30 min.", "r²SCAN single point, 6 runs (cell with vacuum): from 22 s (64 atoms, 4 k-points) to 2.7 min (96 atoms, 12 k-points) on 16 vCPUs (AMD EPYC), summing to 7.6 min.", "r²SCAN single point, 6 runs: from 22 s (32 atoms, 8 k-points, cell with vacuum) to 2.2 min (64 atoms, 4 k-points, cell with vacuum) on 4 vCPUs, summing to 4.7 min.", "r²SCAN single point with band energies, 3 runs (cell with vacuum): from 89 s (64 atoms, 18 k-points, bands at 28 k-points) to 12 min (96 atoms, 12 k-points, bands at 23 k-points) on 16 vCPUs (AMD EPYC), summing to 18 min.", "r²SCAN single point with band energies, 2 runs (32 atoms, bands at 1 k-point): 24 s (24 k-points) and 27 s (30 k-points) on 4 vCPUs (AMD EPYC).", "HSE06 single point with band energies (32 atoms, 30 k-points, bands at 3 k-points): 3.6 min on 16 vCPUs (AMD EPYC).", "HSE06 single point, 3 runs (cell with vacuum): from 2.3 min (32 atoms, 8 k-points) to 51 min (64 atoms, 4 k-points) on 16 vCPUs (AMD EPYC), summing to 65 min.", "Together these used 40 vCPU-hours.", "These runs were for 3 cuts of its faces together."]}}